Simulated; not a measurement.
{"formula": "FrReBr6", "space_group": "C2/c", "property": "band gap", "method": {"name": "HSE06, without phonons or spin–orbit coupling", "program": "dft", "known_error": "In our one test on a magnet of a 4d or 5d metal HSE06's gap was about 2 eV wider than the measured one, and in 44 magnetic insulators of 3d metals it missed by 0.7 eV on average."}, "notes": ["The least direct gap is taken within one spin.", "HSE06's band edges were sought on its k-mesh, at points where the ground state's bands lie at or near their edges, and where its own levels pointed to a narrower gap. So a place that symmetry doesn't fix is usually taken from those bands, and is only rough.", "HSE06 with spin–orbit coupling isn't set up here for magnets.", "Spin–orbit coupling, which is left out, may change this gap.", "Coordinates of k are in the reciprocal axes of the conventional cell.", "The remaining notes are on the crystal's structure and ground state.", "Nearly all the compounds of Fr from which the hull is built are copies of like elements' compounds, so a missing competing phase is likelier than usual.", "Without a U, r²SCAN+rVV10 can turn an insulating oxide or halide with moments into a metal.", "The magnetic orders were compared without spin–orbit coupling, which is strong on Re, and can change which is lowest.", "r²SCAN+rVV10 can give a metal moments that are too large, or that the real one lacks, and can choose the wrong order."], "structure": {"cell": {"a": 12.437, "b": 6.487, "c": 12.871, "beta": 101.55}, "sites": [["Fr", "4e", 0, 0.1013, 0.25], ["Re", "4c", 0.25, 0.25, 0], ["Br", "8f", 0.0755, 0.3939, 0.898], ["Br", "8f", 0.1518, 0.0648, 0.5379], ["Br", "8f", 0.2127, 0.4186, 0.1629]], "relaxed_in": "r²SCAN+rVV10", "starting_structure": "a guess, made by putting other elements into another crystal's structure, with its cell estimated from like compounds, by learned potentials and a fit to DFT's volumes"}, "values": {"band_gap_eV": 0.41, "gap_type": "indirect", "valence_top_at": "zone-boundary point k = (1, 0, −0.5)", "conduction_bottom_at": "Γ", "least_direct_gap_eV": 0.6, "least_direct_gap_at": "near k = (0.39, 0, −0.02)", "band_gap_with_spin_orbit_eV": null}, "ground_state": {"method": "r²SCAN+rVV10", "program": "dft", "energy_above_hull_meV_per_atom": 13, "band_gap_eV": 0.0, "band_gap_with_spin_orbit_eV": 0.0, "magnetic_order": "ferromagnetic"}, "notes_on_the_results": {"notes": ["Both edges belong to the majority spin."]}, "run_times": {"this_property": ["HSE06 single point with band energies, 5 runs (16 atoms, 15 k-points, spin-polarised): from 41 s (bands at 13 k-points) to 2.0 min (bands at 5 k-points) on 32 vCPUs, summing to 7.1 min.", "PBEsol+U single point, 6 runs (16 atoms, 9 k-points, spin-polarised): 28 to 39 s each on 4 vCPUs (Intel Xeon), summing to 3.5 min.", "PBEsol+U search for the lowest filling of the orbitals (16 atoms, 9 k-points, spin-polarised, light settings): 2.2 min on 4 vCPUs (Intel Xeon).", "Together these used 4.2 vCPU-hours."]}}